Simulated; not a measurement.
{"series": "recombinative desorption, as the face changes (reaction: OH* + H* → H₂O(g); crystal: AlN; cover of the other sites: H)", "what_changes": "the face", "about": "These values are gathered from the members' own records, and the series may have further members that aren't given here. A pair of members is compared in the methods that have both. The methods disagree on it if two put it in opposite orders, each by more than any stated margin, and it's otherwise too close to tell if one is within that margin. Signs are counted likewise. A percentage is null where the mean size is within the margin. Agreement between methods doesn't show that they're right.", "quantities": [{"quantity": "the reaction energy, in eV", "methods_and_checks": ["Plane-wave PAW DFT on slabs in the DFT code, with no zero-point terms. A learned potential proposed the structures, r²SCAN+rVV10 converged them, and any other method is a single point on those. This sort of step missed our check against measurements. Against 6 measured barriers to the desorption of H₂ from Si, Ge and diamond, and of HCl and HBr from Ge, with zero-point terms added and the lowest of our mechanisms for each, r²SCAN+rVV10 was off by 0.33 eV on average (15% of their mean size), and too high in 4. On the same structures the error was 0.34 eV (15%) in HSE06-D3(BJ), 0.43 eV (19%) in rev-vdW-DF2, 0.49 eV (21%) in RPBE. Of 8 differences over 0.3 eV between those cases, r²SCAN+rVV10 had the right sign in 8, and was off by 0.63 eV (39%) on average. Most of the references rest on desorption peaks with an assumed prefactor, and are uncertain by about 15%. The largest misses, on diamond, are each for one mechanism. RPBE has no dispersion term, so can put a state that dispersion binds, as it does a large adsorbed molecule, far too high. The methods' agreement is therefore also counted without it."], "members": [{"member": "(0001), at two neighbouring top atoms (Al–OH and Al–H), with one top atom in four uncovered", "note": "Its own record lists a doubt.", "r²SCAN+rVV10": 4.4, "HSE06-D3(BJ)": 4.39, "rev-vdW-DF2": 4.07, "RPBE": 3.53, "ωB97M-V": 4.7}, {"member": "(0001)-2×2 with N adatoms, at an adatom and the nearest rest atom (N–H and Al–OH)", "note": "Its own record lists a doubt.", "r²SCAN+rVV10": 4.33, "HSE06-D3(BJ)": 4.24, "rev-vdW-DF2": 4.06, "RPBE": 3.64, "ωB97M-V": 4.35}], "agreement": {"margin": 0.03, "all methods but RPBE": {"on_each_member's_sign": {"agree": 2, "disagree": 0}, "on_each_pair's_order": {"agree": 0, "disagree": 0, "too_close_to_tell": 1}}, "all methods": {"on_each_member's_sign": {"agree": 2, "disagree": 0}, "on_each_pair's_order": {"agree": 0, "disagree": 1}}, "HSE06-D3(BJ) against r²SCAN+rVV10": {"on_each_member's_sign": {"agree": 2, "disagree": 0}, "on_each_pair's_order": {"agree": 1, "disagree": 0}, "mean_difference": -0.05, "mean_absolute_difference_as_percent_of_the_mean_size": 1.1, "mean_absolute_difference_in_changes_between_members_as_percent_of_their_mean_size": 114.3}, "rev-vdW-DF2 against r²SCAN+rVV10": {"on_each_member's_sign": {"agree": 2, "disagree": 0}, "on_each_pair's_order": {"agree": 0, "disagree": 0, "too_close_to_tell": 1}, "mean_difference": -0.3, "mean_absolute_difference_as_percent_of_the_mean_size": 6.9, "mean_absolute_difference_in_changes_between_members_as_percent_of_their_mean_size": 85.7}, "ωB97M-V against r²SCAN+rVV10": {"on_each_member's_sign": {"agree": 2, "disagree": 0}, "on_each_pair's_order": {"agree": 1, "disagree": 0}, "mean_difference": 0.16, "mean_absolute_difference_as_percent_of_the_mean_size": 3.7, "mean_absolute_difference_in_changes_between_members_as_percent_of_their_mean_size": 400.0}, "RPBE against r²SCAN+rVV10": {"on_each_member's_sign": {"agree": 2, "disagree": 0}, "on_each_pair's_order": {"agree": 0, "disagree": 1}, "mean_difference": -0.78, "mean_absolute_difference_as_percent_of_the_mean_size": 17.9, "mean_absolute_difference_in_changes_between_members_as_percent_of_their_mean_size": 257.1}}}]}